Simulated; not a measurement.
{"material": "amorphous SiO₂/largely crystalline HfO₂ with an oxide layer of 75% Zr and 25% Lu", "family": "dipole layers between amorphous silica and largely crystalline hafnia", "design": {"dopant": "Zr", "codopant": "Lu", "share": 25}, "added_cations_1e14_per_cm2": {"Lu": 1.81, "Zr": 5.44}, "method": "Learned potentials made this structure. NEP89 quenched the two films, and PET-MAD relaxed them, and then, with every mass set to 25 u, melted the middle of the stack at 5000 K, held it at 3200 K for 4.5 ps, cooled it to 1400 K in 9 ps and then to 100 K, and relaxed it. r²SCAN at 500 eV (PAW, Γ point, dipole correction) then relaxed it for up to 12 steps, towards 0.12 eV/Å. Atoms tagged 0 stayed where the potentials put them, and those tagged 2 moved as one body. The undoped stacks' and crystalline oxides' values were calculated beforehand in the DFT code, with the same PAW files. A threshold shift is the vacuum step of a blank, which is the same stack with a layer of HfO₂, less this stack's.", "check_against_measurements": "This method missed its check: for six elements, differences between mean shifts were 0.32 V off, where 0.25 was allowed and predicting no change gives 0.44. That supports a large change's direction, and not its size. The other quantities are unchecked. No measured shift was compared for Lu. No measured shift was compared for Zr.", "limits": "There is no silicon channel, gate metal or fixed charge, and the layer was put at the interface by hand. The potentials have no explicit long-range electrostatics. PET-MAD's energies favour large dipoles more than r²SCAN's do, so it probably exaggerates differences between layers. The slab's free faces can set its gap. The melt's height is fixed by an assumed volume for each oxide, which the added thickness mostly repeats.", "note": "This is one small glass. Its step scatters from glass to glass by 0.6 to 1.2 V, depending on the layer, so only the mean of many is a prediction. A state's shares are as the DFT code divides it among the atoms, and another division would give other shares.", "zero_of_the_shifts": "The blank only adds HfO₂ to HfO₂, which should shift nothing, yet its vacuum step lies 0.26 ± 0.05 V from that of the stack with no layer, for an unknown cause. So the zero of these shifts is unsure by about that much, and those from the blank were mostly more negative than the measured ones. This layer's mean shift is negative from the blank and positive from the stack with no layer, so the calculation doesn't show which way it moves a threshold.", "threshold_shift_of_all_cells_V": {"mean": -0.093, "standard_error": 0.061, "cells": 127, "mean_from_the_stack_with_no_layer": 0.165}, "r2SCAN": {"vacuum_step_hafnia_less_silica_eV": -1.131, "slab_gap_eV": 4.062, "highest_filled_state_shares": {"O": 0.88, "Si": 0.0, "Hf": 0.02, "Lu": 0.08, "Zr": 0.02}, "lowest_empty_state_shares": {"O": 0.32, "Si": 0.02, "Hf": 0.04, "Lu": 0.01, "Zr": 0.62}, "threshold_shift_V": -0.513, "largest_force_left_eV_per_angstrom": 0.092, "dopants": {"Lu": {"effective_coordination_number": 5.25, "oxygen_bond_angstrom": 2.187, "share_of_its_oxygens_on_Si": 0.27, "share_of_its_oxygens_on_Hf": 0.55}, "Zr": {"effective_coordination_number": 5.25, "oxygen_bond_angstrom": 2.065, "share_of_its_oxygens_on_Si": 0.26, "share_of_its_oxygens_on_Hf": 0.59}}, "Si_O_Si_bridges": 44, "oxygens_on_one_Si": 8, "O_O_bonds": 0}, "structure_from_the_learned_potentials": {"cell_angstrom": [10.5, 10.5, 29.0], "elements": "O O O O O O Si Si Si O O O Si O Si Si Si Si O O O O O Si O O O Si O O Si O O O Si O O O Si O O Si O O O O O Si Si O Si O O O O O Si O O Si O Si O Si Si Si O O Si O O O O Hf Hf O Hf Hf O O Hf O O O Hf O O O O O O O Hf O Hf O O O O O Hf Hf O O O Hf Hf Hf O Hf O Hf O O O Hf O Hf O O O O O Hf O O O O O Hf O O Hf O Hf O O O Hf O O Hf Hf O Lu O Zr O O Lu O Zr Zr Zr O O O O Zr O O O Zr O O O O", "tags": "11001100000011010001100001110101101101101100000100001011100001010101011112222112122221212122212121222122211211112112121221211112221211111111221211111111111111111111111", "positions_angstrom": [[0.998, 6.807, 11.206], [3.476, 6.025, 11.115], [2.245, 6.961, 6.038], [9.739, 0.756, 5.252], [0.322, 1.612, 10.886], [7.09, 10.395, 10.248], [4.377, 3.445, 6.82], [8.325, 4.834, 6.6], [2.793, 5.748, 6.966], [3.972, 4.904, 6.187], [1.731, 2.239, 8.89], [9.006, 8.667, 5.579], [3.75, 2.902, 12.662], [5.904, 6.078, 16.336], [6.05, 4.673, 8.828], [7.647, 0.476, 11.668], [5.438, 9.182, 6.656], [8.047, 7.608, 6.376], [8.058, 1.578, 7.022], [0.762, 4.213, 10.448], [3.899, 8.176, 9.9], [2.16, 9.079, 7.789], [0.265, 2.458, 6.828], [9.608, 6.411, 8.611], [4.755, 3.789, 8.38], [6.829, 3.974, 10.079], [2.988, 8.463, 12.212], [0.171, 0.032, 11.234], [3.973, 8.956, 5.98], [7.111, 4.626, 12.753], [6.451, 1.424, 6.9], [7.627, 2.125, 11.704], [2.03, 6.214, 13.407], [10.213, 9.863, 7.459], [0.037, 5.489, 11.153], [10.008, 5.085, 12.615], [1.187, 9.284, 5.381], [5.575, 6.08, 9.467], [2.99, 5.471, 14.505], [9.506, 5.06, 7.712], [9.363, 5.998, 10.148], [2.392, 6.926, 12.004], [5.422, 9.258, 8.299], [1.712, 4.614, 7.438], [3.032, 2.526, 6.706], [6.487, 8.022, 6.25], [5.645, 2.652, 6.188], [4.075, 6.619, 9.683], [9.346, 2.083, 6.162], [3.34, 6.514, 8.279], [2.411, 8.58, 6.253], [6.914, 4.845, 7.447], [6.81, 10.475, 12.948], [8.411, 7.38, 7.985], [0.545, 9.588, 9.933], [9.145, 10.369, 11.721], [1.393, 2.716, 10.429], [0.404, 7.352, 8.382], [8.251, 6.157, 5.663], [1.647, 2.975, 7.46], [6.047, 0.08, 6.096], [4.307, 8.907, 11.257], [5.942, 1.275, 8.433], [6.708, 3.464, 11.632], [10.173, 9.781, 5.838], [5.726, 10.459, 9.384], [8.738, 3.546, 5.678], [4.586, 10.41, 10.616], [0.667, 8.96, 8.402], [5.145, 3.111, 11.906], [1.086, 10.307, 12.571], [2.606, 2.745, 11.519], [3.811, 4.096, 18.17], [2.143, 4.353, 22.216], [9.14, 4.347, 22.222], [0.391, 0.212, 21.924], [0.397, 6.937, 23.318], [7.417, 7.789, 19.545], [5.59, 6.715, 19.804], [7.394, 5.462, 21.937], [9.264, 10.212, 18.075], [7.394, 0.213, 21.931], [5.646, 5.793, 23.748], [0.376, 2.934, 21.733], [3.893, 1.684, 23.317], [7.477, 6.062, 18.287], [2.141, 0.544, 23.734], [6.208, 2.174, 14.572], [5.64, 2.981, 23.702], [9.196, 6.726, 19.862], [2.152, 8.237, 23.68], [3.91, 8.186, 21.729], [0.388, 1.685, 23.316], [5.553, 8.237, 11.989], [3.901, 6.939, 23.317], [9.129, 0.785, 16.345], [9.147, 8.234, 23.694], [8.829, 3.132, 17.77], [2.147, 5.797, 23.74], [2.135, 2.983, 23.683], [5.647, 9.598, 22.213], [0.399, 7.828, 19.596], [9.143, 0.539, 23.742], [3.896, 0.213, 21.922], [5.651, 8.235, 23.692], [7.271, 2.75, 19.5], [5.53, 0.064, 18.372], [5.646, 4.348, 22.225], [3.714, 9.253, 17.97], [3.935, 2.7, 19.625], [2.057, 4.155, 20.035], [5.51, 5.284, 18.228], [5.638, 0.538, 23.74], [7.594, 0.865, 18.602], [7.947, 6.758, 14.258], [7.39, 1.685, 23.324], [0.624, 9.233, 18.089], [9.142, 9.598, 22.215], [3.881, 6.666, 17.799], [9.15, 5.791, 23.746], [3.901, 2.934, 21.736], [0.405, 6.408, 18.041], [3.898, 5.461, 21.932], [2.136, 0.095, 18.588], [6.362, 3.424, 17.796], [5.692, 4.087, 20.091], [5.602, 1.552, 19.851], [9.134, 2.982, 23.7], [7.389, 2.932, 21.739], [2.145, 9.603, 22.209], [9.121, 9.357, 20.017], [0.393, 5.459, 21.931], [3.961, 7.916, 19.598], [6.053, 0.387, 16.439], [0.563, 2.841, 19.67], [9.181, 3.89, 20.048], [5.662, 9.312, 20.048], [8.53, 8.417, 17.63], [9.315, 5.189, 18.206], [4.189, 6.596, 14.582], [0.391, 8.184, 21.732], [7.399, 6.939, 23.324], [7.558, 7.185, 16.283], [7.4, 8.183, 21.734], [6.0, 6.87, 13.432], [3.672, 9.636, 15.049], [4.596, 8.015, 16.269], [2.17, 1.595, 19.995], [9.158, 3.167, 15.04], [7.344, 2.191, 16.324], [8.928, 5.596, 16.209], [2.254, 0.207, 14.119], [5.578, 0.386, 14.442], [2.198, 5.392, 18.047], [2.223, 6.83, 19.703], [6.167, 8.411, 15.043], [2.296, 5.277, 15.932], [2.226, 9.354, 20.127], [8.734, 4.909, 14.079], [0.306, 1.245, 18.348], [1.376, 1.264, 15.488], [3.466, 4.07, 13.76], [10.393, 2.356, 16.416], [6.083, 8.394, 17.698], [3.811, 1.228, 18.128], [0.718, 3.831, 17.824], [3.752, 1.418, 13.46]]}, "structure_after_r2SCAN": {"cell_angstrom": [10.5, 10.5, 29.0], "elements": "O O O O O O Si Si Si O O O Si O Si Si Si Si O O O O O Si O O O Si O O Si O O O Si O O O Si O O Si O O O O O Si Si O Si O O O O O Si O O Si O Si O Si Si Si O O Si O O O O Hf Hf O Hf Hf O O Hf O O O Hf O O O O O O O Hf O Hf O O O O O Hf Hf O O O Hf Hf Hf O Hf O Hf O O O Hf O Hf O O O O O Hf O O O O O Hf O O Hf O Hf O O O Hf O O Hf Hf O Lu O Zr O O Lu O Zr Zr Zr O O O O Zr O O O Zr O O O O", "tags": "11001100000011010001100001110101101101101100000100001011100001010101011112222112122221212122212121222122211211112112121221211112221211111111221211111111111111111111111", "positions_angstrom": [[1.104, 6.841, 11.196], [3.562, 6.01, 11.093], [2.245, 6.961, 6.038], [9.739, 0.756, 5.252], [0.311, 1.649, 10.887], [7.217, 10.31, 10.09], [4.377, 3.445, 6.82], [8.325, 4.834, 6.6], [2.793, 5.748, 6.966], [3.972, 4.904, 6.187], [1.731, 2.239, 8.89], [9.006, 8.667, 5.579], [3.873, 2.68, 12.503], [6.303, 5.756, 15.96], [6.05, 4.673, 8.828], [7.764, 0.372, 11.517], [5.438, 9.182, 6.656], [8.047, 7.608, 6.376], [8.058, 1.578, 7.022], [0.944, 4.25, 10.358], [3.83, 8.185, 9.884], [2.16, 9.079, 7.789], [0.265, 2.458, 6.828], [9.608, 6.411, 8.611], [4.755, 3.789, 8.38], [6.892, 3.943, 10.0], [3.12, 8.461, 12.251], [0.246, 0.047, 11.182], [3.973, 8.956, 5.98], [7.228, 4.465, 12.609], [6.451, 1.424, 6.9], [7.753, 2.012, 11.543], [2.186, 6.145, 13.364], [10.213, 9.863, 7.459], [0.191, 5.491, 11.086], [10.249, 4.935, 12.515], [1.187, 9.284, 5.381], [5.602, 6.098, 9.442], [3.23, 5.29, 14.292], [9.506, 5.06, 7.712], [9.449, 5.986, 10.157], [2.505, 6.916, 11.991], [5.422, 9.258, 8.299], [1.712, 4.614, 7.438], [3.032, 2.526, 6.706], [6.487, 8.022, 6.25], [5.645, 2.652, 6.188], [4.1, 6.636, 9.661], [9.346, 2.083, 6.162], [3.34, 6.514, 8.279], [2.411, 8.58, 6.253], [6.914, 4.845, 7.447], [6.905, 10.304, 12.74], [8.411, 7.38, 7.985], [0.619, 9.615, 9.895], [9.242, 10.266, 11.651], [1.428, 2.702, 10.411], [0.404, 7.352, 8.382], [8.251, 6.157, 5.663], [1.647, 2.975, 7.46], [6.047, 0.08, 6.096], [4.412, 8.86, 11.209], [5.942, 1.275, 8.433], [6.801, 3.32, 11.506], [10.173, 9.781, 5.838], [5.79, 10.442, 9.357], [8.738, 3.546, 5.678], [4.708, 10.374, 10.626], [0.667, 8.96, 8.402], [5.255, 2.9, 11.732], [1.194, 10.287, 12.466], [2.692, 2.588, 11.411], [4.221, 3.79, 17.804], [2.586, 4.021, 21.838], [9.583, 4.015, 21.844], [0.834, -0.12, 21.546], [0.839, 6.604, 22.939], [7.81, 7.45, 19.193], [5.993, 6.386, 19.445], [7.837, 5.13, 21.559], [9.683, 9.902, 17.712], [7.837, -0.119, 21.553], [6.088, 5.461, 23.37], [0.818, 2.601, 21.355], [4.335, 1.352, 22.939], [7.869, 5.751, 17.939], [2.584, 0.212, 23.356], [6.374, 2.017, 14.376], [6.083, 2.649, 23.323], [9.606, 6.411, 19.505], [2.594, 7.904, 23.302], [4.353, 7.854, 21.351], [0.83, 1.353, 22.938], [5.663, 8.082, 11.788], [4.344, 6.607, 22.938], [9.523, 0.481, 15.996], [9.59, 7.902, 23.316], [9.204, 2.846, 17.409], [2.59, 5.465, 23.362], [2.578, 2.651, 23.305], [6.09, 9.266, 21.834], [0.8, 7.543, 19.218], [9.586, 0.206, 23.364], [4.339, -0.119, 21.544], [6.094, 7.903, 23.314], [7.704, 2.437, 19.133], [5.966, -0.247, 18.052], [6.089, 4.016, 21.847], [4.148, 8.95, 17.635], [4.381, 2.383, 19.238], [2.497, 3.836, 19.679], [5.92, 4.963, 17.842], [6.081, 0.206, 23.362], [8.031, 0.546, 18.276], [8.274, 6.564, 13.94], [7.833, 1.353, 22.946], [1.054, 8.936, 17.687], [9.585, 9.266, 21.837], [4.283, 6.36, 17.47], [9.592, 5.459, 23.368], [4.343, 2.602, 21.358], [0.807, 6.121, 17.698], [4.341, 5.128, 21.554], [2.551, -0.193, 18.182], [6.745, 3.088, 17.437], [6.126, 3.765, 19.714], [6.036, 1.231, 19.508], [9.577, 2.65, 23.322], [7.831, 2.599, 21.361], [2.588, 9.27, 21.831], [9.59, 9.041, 19.649], [0.836, 5.127, 21.553], [4.369, 7.597, 19.247], [6.499, 0.074, 16.126], [0.99, 2.527, 19.315], [9.611, 3.582, 19.681], [6.106, 8.976, 19.686], [8.954, 8.11, 17.279], [9.716, 4.912, 17.871], [4.479, 6.349, 14.301], [0.833, 7.852, 21.353], [7.842, 6.606, 22.945], [7.898, 6.956, 15.943], [7.843, 7.851, 21.356], [6.299, 6.648, 13.129], [4.01, 9.387, 14.844], [4.934, 7.737, 15.961], [2.609, 1.292, 19.583], [9.491, 2.854, 14.715], [7.734, 1.882, 15.969], [9.286, 5.33, 15.874], [2.499, -0.127, 13.939], [5.756, 0.217, 14.257], [2.599, 5.086, 17.784], [2.626, 6.53, 19.378], [6.469, 8.138, 14.735], [2.605, 5.035, 15.72], [2.643, 9.066, 19.734], [8.938, 4.646, 13.898], [0.66, 0.941, 18.043], [1.801, 0.903, 15.421], [3.6, 3.88, 13.548], [10.75, 2.077, 16.109], [6.498, 8.07, 17.349], [4.266, 0.916, 17.754], [1.098, 3.535, 17.499], [3.896, 1.201, 13.287]]}, "run_times": ["melt and quench of 2 cells with the learned potential PET-MAD, 64 runs (167 atoms): 2,313 to 8,141 s each on 4 vCPUs (AMD EPYC, Intel Xeon).", "r²SCAN relaxation, 128 runs (167 atoms): 123 to 738 s each on 16 vCPUs (AMD EPYC, Intel Xeon).", "HSE06 single point, 4 runs (167 atoms): 659 to 696 s each on 16 vCPUs (AMD EPYC)."]}